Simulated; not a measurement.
{"formula": "LiBa4Ta3O12", "space_group": "P6_3mc", "property": "relaxed structure and ground state", "method": {"name": "HSEsol", "program": "dft", "in_general": "The crystal is relaxed with density functional theory in a plane-wave PAW code, using HSEsol, a hybrid of PBEsol with a quarter of exact exchange at short range, with spin. DFT starts from a learned potential's guess (PET-MAD or PET-OMat) where that lies near the starting structure, and from the starting structure too where the guess goes far. A few collinear magnetic orders are tried wherever a moment survives, and the relaxation keeps the starting symmetry unless such an order lowers it. All this is at 0 K, for perfectly ordered crystals, without zero-point energy, spin–orbit coupling, a Hubbard U or long-range dispersion forces. Here r²SCAN relaxes each crystal first and searches its magnetic orders. HSEsol then relaxes it again on a coarser k-mesh, and its energy is corrected to the usual mesh by the change that r²SCAN shows between the two. In HSE06, where we tested it, that leaves an error of about 2 meV per atom in an insulator, and up to 20 in a metal. Where both functionals give a crystal no moments and a gap of over 0.15 eV, and r²SCAN shows that the coarser mesh displaces its structure, that is corrected in the same way.", "caveats": ["HSEsol keeps HSE06's screening length, which HSE06's authors chose partly by its agreement with 13 solids' measured band gaps, and this crystal may have been among them."]}, "values": {"volume_Å3_per_atom": 13.52, "density_g_per_cm3": 7.93, "formation_energy_eV_per_atom": -3.155, "band_gap_eV": 4.68, "least_direct_gap_eV": 4.68, "magnetic_order": "none"}, "structure": {"cell": {"a": 5.739, "c": 18.957}, "sites": [["Li", "2a", 0, 0, 0.0239], ["Ba", "2a", 0, 0, 0.1857], ["Ba", "2b", "1/3", "2/3", 0.0435], ["Ba", "2b", "1/3", "2/3", 0.4422], ["Ba", "2b", "1/3", "2/3", 0.8204], ["Ta", "2a", 0, 0, 0.3796], ["Ta", "2b", "1/3", "2/3", 0.25], ["Ta", "2b", "1/3", "2/3", 0.6235], ["O", "6c", 0.169, 0.831, 0.3105], ["O", "6c", 0.173, 0.827, 0.5713], ["O", "6c", 0.1598, 0.8402, 0.9317], ["O", "6c", 0.4992, 0.5008, 0.1929]], "relaxed_in": "HSEsol", "starting_structure": "a measured one from the Crystallography Open Database", "before_relaxation": {"space_group": "P6_3mc", "cell": {"a": 5.802, "c": 19.085}, "sites": [["Li", "2a", 0, 0, 0], ["Ba", "2a", 0, 0, 0.1875], ["Ba", "2b", "1/3", "2/3", 0.0625], ["Ba", "2b", "1/3", "2/3", 0.4375], ["Ba", "2b", "1/3", "2/3", 0.8125], ["Ta", "2a", 0, 0, 0.375], ["Ta", "2b", "1/3", "2/3", 0.25], ["Ta", "2b", "1/3", "2/3", 0.625], ["O", "6c", 0.1667, 0.8333, 0.3125], ["O", "6c", 0.1667, 0.8333, 0.5625], ["O", "6c", 0.1667, 0.8333, 0.9375], ["O", "6c", 0.5, 0.5, 0.1875]]}}, "measured": ["The calculation began from the structure of COD 1528754 (Negas et al., Journal of Solid State Chemistry, 1973)."], "notes_on_the_results": {"notes": ["Relaxed LiBa₄Ta₃O₁₂: space group P6_3mc, 40 atoms in the primitive cell, 13.52 Å³ per atom, 7.93 g/cm³", "Neighbours: Li has 6 O (3 at 1.94 and 3 at 2.36 Å) [LiO₆ octahedron, uneven bonds, angles 71 to 100°]. Ba1 and Ba4 have 12 O at 2.73 to 2.94 Å [BaO₁₂ cuboctahedron]. Ba2 has 12 O (3 at 2.73, 6 at 2.92 and 3 at 3.28 Å) [BaO₁₂ cuboctahedron]. Ba3 has 12 O (6 at 2.88, 3 at 2.92 and 3 at 2.98 Å) [BaO₁₂ anticuboctahedron]. Ta1 and Ta3 have 6 O (3 at 1.87 to 1.88 and 3 at 2.12 to 2.13 Å) [TaO₆ octahedron, uneven bonds, angles 86 to 95°]. Ta2 has 6 O (3 at 1.97 and 3 at 2.00 Å) [TaO₆ octahedron]. O1 and O4 have 2 Ta at 1.97 to 2.13 Å (175 to 177° apart) and 4 Ba at 2.87 to 3.28 Å. O2 has 1 Ta at 1.88 Å, 1 Li at 1.94 Å and 4 Ba (1 at 2.77 and 3 at 2.92 Å). O3 has 1 Ta at 1.87 Å, 1 Li at 2.36 Å and 4 Ba (2 at 2.73 and 2 at 2.88 Å). The shortest Li–Ta distance is 2.74 Å, Li–Ba 3.07 Å, Ba–Ta 3.44 Å and Ba–Ba 3.83 Å.", "DFT ends in this structure both from the starting structure and from a learned potential's guess.", "Formation energy: −3.155 eV per atom, from bcc Li (space group Im-3m), bcc Ba (space group Im-3m), bcc Ta (space group Im-3m) and O₂ molecules.", "Magnetism: no moments.", "r²SCAN had relaxed the crystal to 13.93 Å³ per atom.", "Band gap (HSEsol): 4.68 eV, direct, at Γ. On this structure r²SCAN's gap is 3.79 eV, and direct."]}, "run_times": {"this_calculation": ["The learned potential PET-MAD, first guess at the structure, which DFT may not use (40 atoms): 11 s on 4 vCPUs (Intel Xeon).", "r²SCAN single point, 4 runs (40 atoms): from 13 s (98 k-points) to 35 s (32 k-points, spin-polarised) on 16 vCPUs, summing to 1.7 min.", "r²SCAN single point (40 atoms, 9 k-points): 20 s on 4 vCPUs (AMD EPYC).", "r²SCAN relaxation, 2 runs (40 atoms): 11 s (16 k-points, 7 steps) and 37 s (32 k-points, 8 steps) on 16 vCPUs (AMD EPYC).", "HSEsol relaxation (40 atoms, 9 k-points, 8 steps): 7.0 min on 16 vCPUs (Intel Xeon).", "r²SCAN single point with band energies (40 atoms, 32 k-points, bands at 40 k-points): 21 s on 16 vCPUs (AMD EPYC).", "r²SCAN single point with band energies (40 atoms, 32 k-points, bands at 4 k-points): 42 s on 4 vCPUs (AMD EPYC).", "HSEsol single point (40 atoms, 16 k-points): 76 s on 16 vCPUs (AMD EPYC).", "Together these used 3.0 vCPU-hours."]}}